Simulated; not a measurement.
{"film": "amorphous In–Ga–Zn oxide (In:Ga:Zn = 2:1:2)", "defect": "an oxygen vacancy", "method": "Plane-wave PAW DFT in VASP 6.6.1, with the potentials In_d, Ga_d_GW, Zn, O and H, at 450 eV, in a periodic amorphous cell of about 72 metal atoms, made self-consistent at the one k-point (¼, ¼, ¼). Each run begins with a rough one in PBEsol, which in a charged cell gives a BRMIX warning, as it starts from neutral atoms. Every run is a single point at a structure that r²SCAN relaxed in our DFT code, in a cell that a learned potential had quenched. A defect's structure is a minimum from a search about one site. It needn't be the lowest there, nor its charge the stable one. The cell has one defect for about 100 O, and a uniform background cancels any charge. Its O are matched to the perfect film's by the least movement, which also names any vacant site, and a distance from the defect is from the nearest of that site and its H. r²SCAN and LAK are meta-GGAs, and HSE06 is a screened hybrid. A hyperfine coupling, as ESR or ENDOR sees it, is between the cell's one unpaired electron and a nucleus, with the atoms at rest, scalar relativity and no spin–orbit coupling. It has an isotropic (Fermi contact) part and a dipolar one, and its principal values include both. The core's polarisation is included for O, and left out for the metals. The nuclear g-factors are 5.586 for ¹H, −0.758 for ¹⁷O, 1.231 for ¹¹⁵In, 1.344 for ⁶⁹Ga and 0.350 for ⁶⁷Zn, from PySCF's table. An atom's spin is that within its own sphere, so the atoms' spins add up to less than one, and H's small sphere holds only about 37% of a neutral H atom's. The spread is the share of the atoms over which the spin lies, by the participation ratio of their spins' sizes. The pattern's standard deviation is that in field of all the ESR lines together, resolved splittings included, from the couplings of all the cell's In, Ga and H, taken as those isotopes, over all directions, at a g of 2 and in a much greater field. It isn't one line's width, and where one nucleus gives most of it, ESR may see separate lines. In, Ga and Zn count as bonded to O within 2.65, 2.35 and 2.5 Å, and to H within 2.45, 2.2 and 2.25, and H to O within 1.3.", "film's_making": "The film is modelled by 7 cubic, periodic and stoichiometric cells of 161 atoms, with no surface and no hydrogen of their own. A learned potential cooled each from a melt, at 10 K/ps from 1,900 to 700 K, at no pressure. 1 more of this film's cells was dropped for beginning to crystallise. r²SCAN relaxed the cells to zero pressure, though a cube keeps a shear stress of about 1 GPa, and aged them: it put a vacancy (neutral, and +2) or a proton at each O, or a hydride beside each metal atom, relaxed, undid that and relaxed again, and kept any form that was over 0.04 eV lower with no O–O or metal–metal bond. A wider search can still find lower ones. A sputtered or ALD film isn't made so, and its structure may differ.", "known_errors": "Such a form is almost never the stable one, and many sites have none. Of about 2,100, 99% lay over the mean of the two neighbouring charges in HSE06, and a neutral H atom by 1.7 to 3.2 eV. In eight small radicals in r²SCAN, each element's largest principal values were on average within 3% of those of PySCF with all electrons. In another, whose spin lies in a p orbital of O, r²SCAN's isotropic part there was 50% too large, and HSE06's 4%. At a Zn with spin in its d shell, the core's term that is left out can exceed the isotropic coupling. In six defects' cells in r²SCAN, four k-points moved the largest isotropic coupling by at most 3%, though in three the gap closed, so a larger cell, which wasn't tried, might not hold the electron so. LAK's and HSE06's values are at r²SCAN's structure, and would differ at their own. No second code has repeated a film.", "lab_check": "Against the largest principal values at ten nuclei, of interstitial Zn in ZnSe, H in CaF₂, muonium in MgO and the radicals ZnH, GaO and InO, HSE06's median miss was 5%, with eight within 30%, which passes our bars of 15% and three quarters. r²SCAN's was 5%, and LAK's 6%. But the only Ga and In among them, in GaO and InO, were 46 and 68% too small in HSE06, 30 and 44% in r²SCAN, and 10 and 12% in LAK. We found no measured coupling of a vacancy, or in a film.", "series": "Hyperfine couplings: oxygen vacancies in amorphous In–Ga–Zn oxide (In:Ga:Zn = 2:1:2)", "cell": {"name": "cell 3, site 140", "atoms_with_no_defect": "In28 Ga14 Zn28 O91", "side_Å": 12.62, "film's_density_g/cm³": 6.03}, "charge": "+1", "metals_about_the_vacant_site_in_the_perfect_film": "In2Zn2", "about_this_form": ["In r²SCAN this form's highest filled level lies over the conduction edge or within 0.6 eV of it, so in a larger cell the band may take its electrons."], "electrons": "one more than O²⁻, OH⁻, H⁻ and H₂ need", "spin's_spread": {"r²SCAN": 0.081, "LAK": 0.077, "HSE06": 0.067}, "atom_with_the_most_spin_in_its_sphere": {"r²SCAN": "Zn 47", "LAK": "Zn 47", "HSE06": "Zn 47"}, "nuclei,_which_are_any_H_and_the_atoms_with_the_most_spin_or_contact_density": [{"nucleus": "⁶⁷Zn of atom 47", "neighbours": "O at 1.95, 1.97 and 2.04 Å; nearest metal Zn at 2.82 Å", "from_the_defect_Å": 1.81, "in_the_perfect_film": "O at 1.93, 1.95, 2.00 and 2.08 Å; nearest metal Zn at 2.89 Å", "moved_from_there_Å": 0.16, "spin_in_s,_p_and_d": {"r²SCAN": "0.050 0.045 0.008", "LAK": "0.051 0.049 0.007", "HSE06": "0.054 0.047 0.008"}, "isotropic_coupling_MHz": {"r²SCAN": 226, "LAK": 223, "HSE06": 235}, "principal_values_MHz": {"r²SCAN": [216, 219, 242], "LAK": [212, 215, 241], "HSE06": [225, 228, 253]}}, {"nucleus": "⁶⁷Zn of atom 58", "neighbours": "O at 1.91, 1.94 and 1.96 Å; nearest metal Zn at 2.82 Å", "from_the_defect_Å": 1.89, "in_the_perfect_film": "O at 1.93, 1.93, 1.94 and 1.97 Å; nearest metal Ga at 2.86 Å", "moved_from_there_Å": 0.08, "spin_in_s,_p_and_d": {"r²SCAN": "0.034 0.040 0.012", "LAK": "0.035 0.043 0.010", "HSE06": "0.038 0.042 0.010"}, "isotropic_coupling_MHz": {"r²SCAN": 156, "LAK": 153, "HSE06": 163}, "principal_values_MHz": {"r²SCAN": [146, 150, 171], "LAK": [142, 147, 169], "HSE06": [153, 157, 178]}}, {"nucleus": "¹⁷O of atom 89", "neighbours_(and_how_many_O_each_metal_has)": "Ga at 1.86 Å (4 O), Zn at 1.94 Å (3 O), Zn at 2.05 Å (4 O), Zn at 2.06 Å (4 O)", "from_the_defect_Å": 2.91, "in_the_perfect_film": "Ga at 1.84 Å (4 O), Zn at 1.97 Å (4 O), Zn at 2.03 Å (4 O), Zn at 2.04 Å (4 O)", "moved_from_there_Å": 0.05, "spin_in_s,_p_and_d": {"r²SCAN": "0.007 0.046 0.000", "LAK": "0.007 0.049 0.000", "HSE06": "0.007 0.043 0.000"}, "isotropic_coupling_MHz": {"r²SCAN": -60.8, "LAK": -63.5, "HSE06": -63.6}, "principal_values_MHz": {"r²SCAN": [-52.0, -52.0, -78.5], "LAK": [-54.7, -54.8, -81.1], "HSE06": [-54.7, -55.0, -81.0]}}, {"nucleus": "¹⁷O of atom 93", "neighbours_(and_how_many_O_each_metal_has)": "Ga at 1.88 Å (4 O), Zn at 1.95 Å (3 O), Zn at 2.23 Å (4 O), In at 2.23 Å (6 O)", "from_the_defect_Å": 2.42, "in_the_perfect_film": "Ga at 1.83 Å (4 O), Zn at 2.00 Å (4 O), Zn at 2.08 Å (4 O), In at 2.25 Å (6 O)", "moved_from_there_Å": 0.29, "spin_in_s,_p_and_d": {"r²SCAN": "0.006 0.040 0.000", "LAK": "0.006 0.044 0.000", "HSE06": "0.006 0.038 0.000"}, "isotropic_coupling_MHz": {"r²SCAN": -50.3, "LAK": -51.7, "HSE06": -52.6}, "principal_values_MHz": {"r²SCAN": [-42.4, -42.6, -65.9], "LAK": [-43.7, -43.9, -67.6], "HSE06": [-44.7, -45.0, -68.2]}}, {"nucleus": "¹¹⁵In of atom 26", "neighbours": "O at 2.12, 2.15, 2.17, 2.20 and 2.24 Å; nearest metal Ga at 2.96 Å", "from_the_defect_Å": 2.19, "in_the_perfect_film": "O at 2.16, 2.16, 2.17, 2.21, 2.22 and 2.29 Å; nearest metal Ga at 2.97 Å", "moved_from_there_Å": 0.06, "spin_in_s,_p_and_d": {"r²SCAN": "0.009 0.010 0.006", "LAK": "0.007 0.009 0.007", "HSE06": "0.011 0.011 0.006"}, "isotropic_coupling_MHz": {"r²SCAN": 280, "LAK": 193, "HSE06": 296}, "principal_values_MHz": {"r²SCAN": [263, 266, 310], "LAK": [176, 178, 225], "HSE06": [277, 280, 331]}}, {"nucleus": "¹¹⁵In of atom 7", "neighbours": "O at 2.09, 2.18, 2.20, 2.20 and 2.22 Å; nearest metal Zn at 3.05 Å", "from_the_defect_Å": 4.85, "in_the_perfect_film": "O at 2.09, 2.19, 2.20, 2.22 and 2.24 Å; nearest metal Zn at 3.00 Å", "moved_from_there_Å": 0.05, "spin_in_s,_p_and_d": {"r²SCAN": "0.003 0.000 0.000", "LAK": "0.002 0.000 0.000", "HSE06": "0.003 0.000 0.000"}, "isotropic_coupling_MHz": {"r²SCAN": 89.2, "LAK": 67.1, "HSE06": 77.9}, "principal_values_MHz": {"r²SCAN": [88.4, 88.7, 90.4], "LAK": [66.4, 66.7, 68.2], "HSE06": [77.1, 77.3, 79.3]}}], "ESR_pattern's_standard_deviation_mT": {"whole": {"r²SCAN": 31.0, "LAK": 21.6, "HSE06": 32.0}, "without_the_nucleus_that_adds_most": {"r²SCAN": 11.6, "LAK": 8.4, "HSE06": 9.8}}, "run_times": ["r²SCAN single point with spin, and hyperfine couplings, in VASP (160 atoms): 1,907 s on 16 vCPUs (Intel Xeon).", "LAK single point with spin, and hyperfine couplings, in VASP (160 atoms): 3,451 s on 16 vCPUs (AMD EPYC).", "HSE06 single point with spin, and hyperfine couplings, in VASP (160 atoms): 4,683 s on 32 vCPUs (AMD EPYC)."]}